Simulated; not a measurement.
{"formula": "Ca6AuN3Br2", "space_group": "P-3m1", "property": "orbital make-up of the electronic states", "method": {"name": "r²SCAN, with Löwdin's projections of the states", "program": "our DFT code", "known_error": "In our tests on 61 crystals, our DFT code and VASP agreed within 0.05 eV on a centre and 1 point on a share nine times in ten, but another choice of orbitals often changes a share by 10 to 60% of itself, and typically moves a centre by 0.1 eV, or by 0.3 for an early metal's d and 0.7 for a metal's p."}, "notes": ["Our DFT code projects the states on free atoms' orbitals, made orthogonal by Löwdin's method, and our own script averages over energy, so counts and shares are approximate.", "A shell's centre is the mean energy of the middle 80% of its filled states, over all its element's atoms, and its marks are the means around their 10% and 90% points. Its count includes its share of the bonds, so a formally empty shell has one too.", "What a shell has below the lowest energy that is counted, as in the 2s bands of N, O and F, is left out, so its count can be short.", "Energies are from the valence-band top, and states are counted down to −12 eV. A shell may have gaps between its marks, so its centre is a mean and needn't be a level. Weight in a distant band can pull a mark far out, and the centre too.", "The shares of the highest filled and the lowest empty state are means over any states that are degenerate with them. Those within 0.3 eV can differ, since a flatter band nearby can outweigh that state.", "The empty d shell of Ca is projected on for the shares, and not for the counts.", "The d shell of Ca is wide enough to take in part of the neighbours' states, so its weight in the filled states can be too high.", "These states are calculated without spin–orbit coupling, which would split Au 5d and Br 4p.", "The remaining notes are on the crystal's structure and ground state.", "In our tests on compounds of Rh, Ir, Pd, Pt or Au with oxygen or a halogen, the gap in r²SCAN was typically 30 to 50% narrower than HSE06's, which may itself be too wide."], "caution": "Some of these results are doubtful; see the notes after them.", "values": {"filled_shells": {"Au 5d": {"electrons_per_atom": 9.9, "centre_eV": -3.22, "lower_mark_eV": -3.6, "upper_mark_eV": -2.6}, "N 2p": {"electrons_per_atom": 4.9, "centre_eV": -0.38, "lower_mark_eV": -1.0, "upper_mark_eV": -0.1}, "Br 4p": {"electrons_per_atom": 5.7, "centre_eV": -3.9, "lower_mark_eV": -4.9, "upper_mark_eV": -2.7}}, "shares_within_0.3_eV_of_the_valence_band_top_percent": {"N 2p": 76, "Ca 3d": 19, "the rest": 4}, "shares_within_0.3_eV_of_the_conduction_band_bottom_percent": {"Ca 3d": 38, "N 2p": 8, "Au 5d": 1, "the rest": 53}, "shares_of_the_highest_filled_state_percent": {"N 2p": 78, "Ca 3d": 19, "Br 4p": 1, "the rest": 2}, "shares_of_the_lowest_empty_state_percent": {"Ca 3d": 37, "N 2p": 10, "the rest": 53}}, "structure": {"cell": {"a": 3.682, "c": 20.748}, "sites": [["Ca", "2c", 0, 0, 0.2271], ["Ca", "2d", "1/3", "2/3", 0.1095], ["Ca", "2d", "1/3", "2/3", 0.5586], ["Au", "1a", 0, 0, 0], ["N", "1b", 0, 0, 0.5], ["N", "2d", "1/3", "2/3", 0.8309], ["Br", "2d", "1/3", "2/3", 0.3343]], "relaxed_in": "r²SCAN", "starting_structure": "a calculated one, made by putting other elements into a structure from the Materials Project or the Crystallography Open Database and relaxing it with the learned potential PET-OMat"}, "ground_state": {"method": "r²SCAN", "program": "our DFT code", "energy_above_hull_meV_per_atom": 7, "magnetic_order": "none"}, "notes_on_the_results": {"notes": ["The rest of the states lies in shells that aren't named, such as most elements' outer s, or in no orbital, as between the atoms. At the conduction-band bottom it is so large that the named shells are a poor description. Most metals' empty p shells aren't projected on, so their neighbours' counts and shares take in part of that weight."]}, "run_times": {"this_property": ["Our DFT code, r²SCAN single point with density of states, 2 runs (12 atoms, 192 k-points, 867-point k-mesh for the density of states): 8 to 14 s each on 16 vCPUs.", "Of these, the runs added for the analysis of the shells (methods run: r²SCAN) used 3.7 vCPU-minutes.", "Of these, the runs added for the analysis of the band edges (methods run: r²SCAN) used 2.1 vCPU-minutes.", "A calculation may also rest on runs that weren't added for it."]}}